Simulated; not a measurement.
{"formula": "Y4AuC2S", "space_group": "P-6m2", "property": "optical response and colour of a metal", "method": {"name": "r²SCAN", "program": "dft", "known_error": "In our tests on 21 metals, its reflectance near 633 nm missed the measured one by 4 percentage points in the median, but by 19 to 28 in copper, TiN and AuAl₂, and in an earlier test by 38 in VN."}, "notes": ["The spectrum is that of independent particles, without local fields or spin–orbit coupling. The free electrons' damping isn't calculated, but taken as 0.1 eV. The transitions between bands are smeared by 0.1 eV, and their lifetimes, which would smooth peaks and dips, are left out.", "A reflectance is a flat surface's at normal incidence, and the colour is that of its mirror reflection in daylight. They and ε are means over polarisations. The film is free-standing and has that mean ε, and the sunlight is AM1.5G. The sphere is far smaller than the wavelength, and a value for a range is a mean over photon energy.", "The lowest plasmon is taken as the first energy at which ε₁ rises through zero with an ε₂ under 2, or under 5 if that zero is sharp. The strongest peak of energy loss can lie far higher. Over 8 eV ε₁ often grazes zero, so the plasmon can be many eV wide, and another zero could have counted. Its energy hasn't been tested against measurement."], "structure": {"cell": {"a": 3.707, "c": 13.335}, "sites": [["Y", "2g", 0, 0, 0.3596], ["Y", "2h", "1/3", "2/3", 0.1597], ["Au", "1a", 0, 0, 0], ["C", "2i", "2/3", "1/3", 0.2578], ["S", "1d", "1/3", "2/3", 0.5]], "relaxed_in": "r²SCAN", "starting_structure": "a calculated one from the Open Quantum Materials Database"}, "values": {"unscreened_plasma_energy_of_free_electrons_eV": 2.24, "least_unscreened_plasma_energy_over_polarisations_eV": 1.28, "polarisation_of_plasmon_and_onset": "across c", "lowest_plasmon_eV": 12.95, "interband_onset_eV": null, "reflectance_percent": {"450 nm": 48, "550 nm": 46, "633 nm": 40, "650 nm": 39}, "permittivity_at_633_nm": {"ε1": 13, "ε2": 11}, "interband_ε2": {"0.5 eV": 3.9, "0.75 eV": 6.6, "1 eV": 5.7, "1.25 eV": 3.9, "1.5 eV": 11, "2 eV": 11, "3 eV": 9.0, "5 eV": 5.3}, "colour_CIELAB": {"L*": 73, "a*": -6, "b*": -3, "C*": 6}, "sunlight_absorbed_by_an_opaque_piece_percent": 60, "daylight_through_a_10_nm_film_percent": 26, "width_of_hyperbolic_range_eV": 0.0, "absorption_of_a_small_sphere_in_water_um2_per_um3": {"400 to 700 nm": 15, "700 to 1350 nm": 3.9}, "mean_interband_ε2_from_800_to_2500_nm": 6.0}, "ground_state": {"method": "r²SCAN", "program": "dft", "energy_above_hull_meV_per_atom": 57, "magnetic_order": "none"}, "notes_on_the_results": {"notes": ["The free electrons' plasma energy is 2.24 eV (2.6 across c and 1.3 along c). The plasmon is given for light polarised across c, where the crystal conducts best. That polarisation's ε₁ first rises through zero at 0.60 eV, but with an ε₂ of 6.5 that is too damped to count as a plasmon. The lowest zero that is sharp, or has little loss, is the plasmon at 12.95 eV.", "Up to 8 eV, the mean ε₂ of the transitions between bands has local peaks of 7.2 at 0.8 eV, 22 at 2.4 eV, 7.3 at 5.6 eV and 8.1 at 6.6 eV. For light polarised across c, the ε₂ of the transitions between bands is already over 1 at 0.3 eV, the lowest energy that is looked at, so no onset is given. A clear window, in which it stays under 1 just above the plasmon, is looked for only where the plasmon lies under 5 eV.", "Between 0.5 and 5 eV, a small sphere of it in water absorbs with its most prominent peak at 3.44 eV, where its cross-section for each volume is 45 μm² per μm³ and ε is −0.44 + 5.2i for the polarisation that absorbs most. The sphere's plasmon needs ε₁ near −3.5 and a small ε₂.", "From 7.22 eV to 7.76 eV, ε₁ is negative for one polarisation and positive for another, and that is the widest of several such stretches. But to count as hyperbolic it has to be larger in size than ε₂ in both, and no such range is 0.05 eV wide. Within that stretch it comes nearest at 7.58 eV, where ε is −0.42 + 5.7i across c and 0.41 + 5.6i along c."]}, "run_times": {"this_property": ["r²SCAN single point with independent-particle optics (8 atoms, 576 k-points, 107 bands, k·p interpolation between the k-points): 70 s on 4 vCPUs (AMD EPYC)."]}}